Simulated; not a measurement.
{"formula": "Mg2Pt", "space_group": "Pnma", "property": "optical response and colour of a metal", "method": {"name": "r²SCAN", "program": "dft", "known_error": "In our tests on 21 metals, its reflectance near 633 nm missed the measured one by 4 percentage points in the median, but by 19 to 28 in copper, TiN and AuAl₂, and in an earlier test by 38 in VN."}, "notes": ["The spectrum is that of independent particles, without local fields or spin–orbit coupling. The free electrons' damping isn't calculated, but taken as 0.1 eV. The transitions between bands are smeared by 0.1 eV, and their lifetimes, which would smooth peaks and dips, are left out.", "A reflectance is a flat surface's at normal incidence, and the colour is that of its mirror reflection in daylight. They and ε are means over polarisations. The film is free-standing and has that mean ε, and the sunlight is AM1.5G. The sphere is far smaller than the wavelength, and a value for a range is a mean over photon energy.", "The lowest plasmon is taken as the first energy at which ε₁ rises through zero with an ε₂ under 2, or under 5 if that zero is sharp. The strongest peak of energy loss can lie far higher. Over 8 eV ε₁ often grazes zero, so the plasmon can be many eV wide, and another zero could have counted. Its energy hasn't been tested against measurement."], "caution": "The crystal's structure or ground state is in some doubt; see the notes after the results.", "values": {"unscreened_plasma_energy_of_free_electrons_eV": 6.19, "least_unscreened_plasma_energy_over_polarisations_eV": 5.82, "polarisation_of_plasmon_and_onset": "along c", "lowest_plasmon_eV": 8.72, "interband_onset_eV": null, "reflectance_percent": {"450 nm": 59, "550 nm": 73, "633 nm": 74, "650 nm": 75}, "permittivity_at_633_nm": {"ε1": -17, "ε2": 15}, "interband_ε2": {"0.5 eV": 56, "0.75 eV": 38, "1 eV": 28, "1.25 eV": 29, "1.5 eV": 26, "2 eV": 14, "3 eV": 8.0, "5 eV": 3.8}, "plasmonic_quality_−ε1/ε2_at_633_nm": 1.1, "colour_CIELAB": {"L*": 88, "a*": -2, "b*": 11, "C*": 11}, "sunlight_absorbed_by_an_opaque_piece_percent": 27, "daylight_through_a_10_nm_film_percent": 31, "width_of_hyperbolic_range_eV": 0.0, "absorption_of_a_small_sphere_in_water_um2_per_um3": {"400 to 700 nm": 22, "700 to 1350 nm": 3.8}, "mean_interband_ε2_from_800_to_2500_nm": 33}, "structure": {"cell": {"a": 6.546, "b": 4.072, "c": 8.134}, "sites": [["Mg", "4c", 0.0357, 0.25, 0.1712], ["Mg", "4c", 0.1487, 0.25, 0.5569], ["Pt", "4c", 0.2504, 0.25, 0.8674]], "relaxed_in": "r²SCAN", "starting_structure": "a calculated one from the Open Quantum Materials Database"}, "ground_state": {"method": "r²SCAN", "program": "dft", "energy_above_hull_meV_per_atom": 26, "magnetic_order": "none"}, "notes_on_the_results": {"notes": ["The free electrons' plasma energy is 6.19 eV (5.8 along a, 6.2 along b and 6.5 along c). The plasmon is given for light polarised along c, where the crystal conducts best. With the transitions between bands, the lowest plasmon lies at 8.72 eV, where that polarisation's ε₁ rises through zero and ε₂, with the free electrons' part, is 1.8. By axis, the lowest plasmons are: 7.87 eV along a, 7.66 eV along b and none under 8 eV along c.", "For light polarised along c, the ε₂ of the transitions between bands is already over 1 at 0.3 eV, the lowest energy that is looked at, so no onset is given. A clear window, in which it stays under 1 just above the plasmon, is looked for only where the plasmon lies under 5 eV.", "At 633 nm, depending on the polarisation, it reflects 71% along a, 78% along b and 75% along c, a contrast of 7 points.", "The absorption of a small sphere of it in water has no strong, clear peak between 0.5 and 5 eV, but rises to 132 μm² per μm³ by 5 eV. The sphere's plasmon needs ε₁ near −3.5 and a small ε₂.", "From 7.67 eV to 8 eV, the highest that is looked at, ε₁ is negative for one polarisation and positive for another. But to count as hyperbolic it has to be larger in size than ε₂ in both, and no such range is 0.05 eV wide. Within that stretch it comes nearest at 7.99 eV, where ε is −0.03 + 1.9i along a, 0.39 + 1.8i along b and −0.16 + 2.0i along c.", "The remaining notes are on the crystal's structure and ground state.", "The crystal lies 26 meV per atom above another structure of this formula, one from the Materials Project in space group I4/mcm."]}, "run_times": {"this_property": ["r²SCAN single point with independent-particle optics (12 atoms, 280 k-points, 140-point k-mesh for the optics, 164 bands, k·p interpolation between the k-points): 2.0 min on 4 vCPUs (Intel Xeon)."]}}